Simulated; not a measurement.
{"what": "The passage of one Cs atom through monolayer 1T-ZrS₂ with no defect.", "series": ["Metals through monolayer 1T-ZrS₂ with no defect (the metal changes)", "Cs through openings in monolayer 1T-ZrS₂ (the opening changes)", "Cs through sheets with no defect (the sheet changes)"], "method": "Plane-wave PAW DFT in our DFT code, with a smooth cutoff about 330 eV, Gaussian smearing of 0.01 eV, a dipole correction and a search for lower electronic states at each minimum and top. Structures, and every value that names no other method, are from r²SCAN+rVV10 on Γ alone, at its own lattice constant. The values of HSE06+rVV10, rev-vdW-DF2, RPBE are single points at those structures, and not their own minima or saddles. HSE06's rVV10 has our DFT code's own fitted damping. RPBE has no dispersion. Each value under energies includes the change that r²SCAN+rVV10 gave on a Γ-centred 3×3 k-mesh. The periodic cell is neutral, with one guest, and the sheet free-standing, with no substrate, metal film or field. Energies are static, with no zero-point or thermal terms, and with collinear spin and no spin–orbit coupling.", "search": "The learned potential PET-MAD-S 1.6 proposed the structures: it dropped the atom on up to ten spots of each face (or of one, where they're alike) and put it at 16 random places in the sheet, all within 2.4 Å of the cell's middle, and relaxed 2 ways through, of which 2 had their minima relaxed in DFT. The minima and tops given here were then relaxed in r²SCAN+rVV10, with every atom free and the cell fixed, the tops by a climbing elastic band. The atom was also dropped on any of the usual sites that those lacked in r²SCAN+rVV10 itself. The path is the lowest over all those hops, which may be joined through copies by symmetry. Hops that looked far lower than the highest weren't climbed. No path was tried on which the atom stays behind in place of one of the sheet's, so a lower route may exist. The landings and the path were chosen on the coarser k-mesh. In choosing the deepest minimum, one more within 0.15 eV of the lowest was also compared on the finer one.", "lab_check": "The barriers are unchecked, as we found no measured one for a metal's passage through a known opening. Against related measurements, mostly on supported sheets or bulk crystals, r²SCAN+rVV10 missed two of our marks. Taking a top under the free atom's energy plus 0.3 eV as passable, it gave 4 of 5 reported outcomes (3 of them inferred with DFT's help), but not the only one that was blocked, Au at bilayer silica. For K on graphene it gave a binding 46% (0.46 eV) stronger, and a height just over 7% lower, than those on graphite, against marks of 25% and 7%. It met our marks on 6 bond lengths in graphene's holes (1.2% off on average; 4 are EXAFS fits of N-doped carbon powders) and on adatoms' sites and magnetism (5 of 6 right, but not Co's site).", "known_errors": "The search can miss a lower path or minimum. A second one, with other random starts and twice the effort, moved 5 of 58 random cases' barriers by over 0.1 eV: one down by 0.4 eV (53%), and four up by 8 to 14%. Another learned potential led DFT to a barrier over 0.1 eV lower in 2 of 27 (by 4 to 5%), and to such a deeper minimum in 1 of 28 (by 7% of its binding). Cells about twice as large moved 10 barriers by 0.05 eV on average (1.5% of their mean, but 45% of the smallest), and their binding energies by up to 7%, though the cases that depend most on the k-mesh weren't among them. In 4 cases VASP, on the same structures, differed by up to 0.02 eV in the barrier (at most 8%) and up to 0.13 eV in the binding energy (29% of that one).", "definitions": "A minimum counts if the guest has pulled none of the sheet's atoms from its place, or else only where no other was found. A landing is the lowest such one that an atom dropped from that side relaxed into, which can lie within the sheet, or at which the proposed paths stopped at over 1.9 Å from the middle on that side, if the way from there has the same top. A barrier is the path's top over that landing, so it leaves out the energy to get away again afterwards. The binding energy is the free atom's and the empty sheet's, less that of the deepest minimum that counts, which needn't lie on the path. A height is over the sheet's middle plane, as that lies about the atom. The solid metal is bcc Cs.", "doubts": ["Some of these results are doubtful; see the notes after them."], "empty_sheet": {"cell": "Zr16S32", "unstrained_lattice_constant_A": 3.678, "faces_are_alike": true, "widest_straight_channel_radius_to_the_nuclei_A": 1.21, "cell_moment_muB": {"r²SCAN+rVV10": 0.0, "HSE06+rVV10": 0.0, "rev-vdW-DF2": 0.0, "RPBE": 0.0}, "highest_filled_and_lowest_empty_level_from_the_upper_vacuum_eV": {"r²SCAN+rVV10": [-6.78, -5.27], "HSE06+rVV10": [-7.12, -5.12]}}, "free_atom_moment_muB": {"r²SCAN+rVV10": 1.0, "HSE06+rVV10": 1.0, "rev-vdW-DF2": 1.0, "RPBE": 1.0}, "energies": {"barrier_from_above_eV": {"r²SCAN+rVV10": 7.85, "HSE06+rVV10": 7.81, "rev-vdW-DF2": 7.24, "RPBE": 6.87}, "binding_energy_eV": {"r²SCAN+rVV10": 3.21, "HSE06+rVV10": 3.07, "rev-vdW-DF2": 3.02, "RPBE": 2.67}, "top_over_the_free_atom_eV": {"r²SCAN+rVV10": 4.64, "HSE06+rVV10": 4.74, "rev-vdW-DF2": 4.22, "RPBE": 4.2}, "deepest_minimum_over_the_solid_metal_eV": {"r²SCAN+rVV10": -2.43}, "top_over_the_solid_metal_eV": {"r²SCAN+rVV10": 5.42}}, "rates": {"about": "log₁₀ of the passages a second of an atom at the upper landing, by Arrhenius's law with an assumed, and not calculated, attempt frequency of 10¹³ per second. It leaves out getting away on the far side, and the atom's leaving by easier ways.", "at_100_C": {"r²SCAN+rVV10": -93.0, "HSE06+rVV10": -92.5, "rev-vdW-DF2": -84.8, "RPBE": -79.8, "spread_in_decades": 13.2}, "at_400_C": {"r²SCAN+rVV10": -45.8, "HSE06+rVV10": -45.5, "rev-vdW-DF2": -41.2, "RPBE": -38.4, "spread_in_decades": 7.3}}, "landing_from_above": {"height_A": 4.1, "nearest_neighbours_A": {"S": [3.37, 3.38, 3.38]}, "guest_hirshfeld_moment_muB": 0.0, "guest_bader_charge_e": 0.9, "largest_move_of_a_sheet_atom_A": 0.09, "cell_moment_muB": {"r²SCAN+rVV10": 1.0, "HSE06+rVV10": 1.0, "rev-vdW-DF2": 1.0, "RPBE": 1.0}, "about_the_moments": "On the finer k-mesh r²SCAN+rVV10 gives the cell 0.33 μB, so these moments, and the splitting of any levels, come partly from the coarser one.", "highest_filled_and_lowest_empty_level_from_the_upper_vacuum_eV": {"r²SCAN+rVV10": [-3.94, -3.87], "HSE06+rVV10": [-3.97, -3.72]}}, "top_of_the_path": {"nearest_neighbours_A": {"S": [2.98, 2.99, 3.35, 3.35, 3.47, 3.52, 3.67], "Zr": [3.07, 3.1, 3.71, 3.75]}, "guest_hirshfeld_moment_muB": 0.03, "guest_bader_charge_e": 0.72, "sheet_bonds_opened": ["S–Zr from 2.57 to 4.64 Å", "S–Zr from 2.57 to 5.93 Å", "S–Zr from 2.57 to 4.68 Å", "S–Zr from 2.57 to 5.95 Å"], "largest_move_of_a_sheet_atom_A": 1.93, "cell_moment_muB": {"r²SCAN+rVV10": 1.0, "HSE06+rVV10": 1.0, "rev-vdW-DF2": 1.0, "RPBE": 1.0}, "highest_filled_and_lowest_empty_level_from_the_upper_vacuum_eV": {"r²SCAN+rVV10": [-5.26, -5.1], "HSE06+rVV10": [-5.39, -4.94]}, "energy_of_bending_the_sheet_alone_eV": 5.54}, "path": {"about": "From above to below, in r²SCAN+rVV10, without the finer mesh. Energies count from the landing from above, and the images' include the smearing's entropy.", "steps": [{"minimum_eV": 0.0, "height_A": 4.1, "nearest_neighbours_A": {"S": [3.37, 3.38, 3.38]}}, {"hop": "climbed", "top_eV": 7.36, "images_height_A": [4.1, 4.19, 4.55, 3.66, 0.34, -3.6, -4.48, -4.19, -4.1], "images_eV": [0.0, 0.18, 3.07, 5.05, 7.36, 5.12, 2.56, 0.26, 0.0], "images_cell_moment_muB": [1.0, 1.0, 1.0, 1.0, 1.0, 1.0, 1.0, 1.0, 1.0]}, {"minimum_eV": 0.0, "height_A": -4.1, "nearest_neighbours_A": {"S": [3.37, 3.38, 3.38]}}]}, "structures": {"about": "Cartesian positions in Å, from r²SCAN+rVV10, of the guest and of 24 of the sheet's atoms about its way.", "cell": [[14.714, 0.0, 0.0], [-7.357, 12.742, 0.0], [0.0, 0.0, 17.0]], "empty": ["Zr -0.92 1.59 0.00", "S 0.92 0.53 1.44", "S -0.92 -0.53 -1.44", "S -0.92 3.72 1.44", "S -2.76 2.65 -1.44", "Zr 2.76 -4.78 0.00", "Zr 0.92 -1.59 0.00", "S 2.76 -2.65 1.44", "S 0.92 -3.72 -1.44", "Zr 2.76 1.59 0.00", "S 4.60 0.53 1.44", "S 2.76 -0.53 -1.44", "S 0.92 2.65 -1.44", "Zr 4.60 -1.59 0.00", "S -2.76 -5.84 1.44", "S -4.60 -2.65 1.44", "Zr -4.60 1.59 0.00", "S -2.76 0.53 1.44", "S -4.60 -0.53 -1.44", "Zr -0.92 -4.78 0.00", "S 0.92 -5.84 1.44", "Zr -2.76 -1.59 0.00", "S -0.92 -2.65 1.44", "S -2.76 -3.72 -1.44"], "landing_from_above": ["Cs -0.92 -0.53 4.05", "Zr -0.92 1.61 -0.09", "S 0.91 0.53 1.41", "S -0.91 -0.53 -1.49", "S -0.92 3.68 1.43", "S -2.77 2.67 -1.46", "Zr 2.76 -4.78 0.02", "Zr 0.93 -1.60 -0.08", "S 2.73 -2.64 1.44", "S 0.93 -3.74 -1.45", "Zr 2.78 1.61 -0.02", "S 4.58 0.53 1.47", "S 2.78 -0.52 -1.46", "S 0.94 2.67 -1.48", "Zr 4.60 -1.59 0.01", "S -2.75 -5.83 1.46", "S -4.57 -2.64 1.43", "Zr -4.62 1.61 -0.02", "S -2.75 0.52 1.42", "S -4.62 -0.52 -1.46", "Zr -0.92 -4.81 -0.02", "S 0.91 -5.82 1.47", "Zr -2.78 -1.60 -0.09", "S -0.92 -2.64 1.41", "S -2.76 -3.74 -1.47"], "top_of_the_path": ["Cs -0.94 -1.63 -0.01", "Zr -1.36 1.82 -1.41", "S 1.14 0.46 2.26", "S -1.54 -0.09 -2.93", "S -1.01 3.29 0.80", "S -3.17 3.21 -2.23", "Zr 3.11 -4.98 0.81", "Zr 1.57 -1.93 1.78", "S 3.62 -2.97 2.46", "S 1.09 -3.80 -0.08", "Zr 2.61 1.41 0.52", "S 4.73 0.57 1.75", "S 2.47 -0.92 -0.48", "S 1.14 2.37 -1.45", "Zr 4.77 -1.66 0.42", "S -2.97 -5.54 1.44", "S -4.32 -2.26 0.47", "Zr -4.95 1.80 -0.79", "S -2.92 0.61 0.09", "S -5.46 -0.20 -2.46", "Zr -0.47 -5.02 1.42", "S 1.34 -6.40 2.25", "Zr -3.42 -1.25 -1.79", "S -0.30 -3.09 2.93", "S -3.00 -3.64 -2.28"]}, "notes_on_the_results": {"doubts": ["The finer k-mesh moved r²SCAN+rVV10's barrier from 7.36 to 7.85 eV, so it probably depends on the cell's size too. On that mesh the guest leaves a band partly filled, which at this coverage costs an energy that a lone atom wouldn't pay."]}, "run_times": ["relaxation with r²SCAN+rVV10 in our DFT code (3 atoms): 7 s on 8 vCPUs (AMD EPYC).", "starting structures, relaxed by the learned potential PET-MAD-S 1.6 (48 atoms): 31 s on 4 vCPUs (AMD EPYC).", "r²SCAN+rVV10 relaxations in our DFT code, with searches for lower electronic states, 8 runs (48 to 49 atoms): 28 to 258 s each on 16 vCPUs (AMD EPYC, Intel Xeon).", "a search for resting places and paths, by the learned potential PET-MAD-S 1.6 (49 atoms): 545 s on 8 vCPUs (AMD EPYC).", "r²SCAN+rVV10 climbing elastic band in our DFT code, with a search for lower electronic states at its top, 2 runs (49 atoms): 647 to 3,927 s each on 16 vCPUs (AMD EPYC, Intel Xeon).", "single points in our DFT code, with searches for lower electronic states, by r²SCAN+rVV10, rev-vdW-DF2, RPBE, 5 runs (1 to 49 atoms): 49 to 410 s each on 16 vCPUs (AMD EPYC, AMD EPYC 9755).", "HSE06+rVV10 single point in our DFT code, started from r²SCAN+rVV10's, with searches for lower electronic states, 2 runs (49 atoms): 23 to 32 s each on one H100.", "single points in our DFT code, with searches for lower electronic states, by r²SCAN+rVV10 (48 atoms): 50 s on 16 vCPUs (Intel Xeon).", "HSE06+rVV10 single point in our DFT code, started from r²SCAN+rVV10's, with searches for lower electronic states, 2 runs (1 to 48 atoms): 10 to 26 s each on one H200.", "r²SCAN+rVV10 relaxation of the solid metal in our DFT code (1 atoms): 21 s on 8 vCPUs (AMD EPYC)."]}